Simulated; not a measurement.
{"material": "amorphous In₁₇Te₈₃", "family": "selector and phase-change alloys", "design": {"base": "Te", "second": "In", "second_percent": 17, "third": null, "third_percent": 0, "fourth": null, "fourth_percent": 0}, "nominal_atomic_percent": {"In": 17.0, "Te": 83.0}, "method": "A learned potential (a NEP) made 4 melts of about 100 atoms at 1400 K. The DFT code then cooled them on r²SCAN+rVV10's own forces, from 1200 to 300 K at 14 K/ps under 0.3 GPa, at Γ, with large-core PAW datasets, a cutoff of 300 eV, a smearing of 0.15 eV, steps of 12 fs and a loose convergence of the electrons. It then relaxed the atoms and the volume at 0 K, with its usual datasets. The load was chosen to bring six trial glasses near their measured densities when a learned potential cooled them. So fast a quench leaves more disorder than a real glass has, and the composition may really crystallise or unmix. The DFT code calculated the cells in r²SCAN+rVV10 at Γ, without spin. A cell counts as relaxed if no force is over 0.15 eV/Å. A learned potential proposes how the ions follow a strain or a field, and directions in which it slides are pinned. That can leave one cell's modulus a fifth too high. The moduli are Voigt's averages, an upper bound. Neighbours are counted within 0.4 Å of the sum of their covalent radii but not across four-membered rings, and their means are over the atoms. The mean bond length averages each kind of bond's median. The formation energy is from the elements' crystals, in the same build and at the same cutoff but on their own k-meshes, with no correction. The electrons' responses are plain r²SCAN's. ε∞ and the Born charges are by perturbation theory, on a shifted 2×2×2 mesh. The spectrum is the DFT code's, of independent electrons on a 2×2×2 mesh, with the empty bands raised by HSE06's shift. Tauc's line is fitted where α is 100,000 to 400,000 per cm. The index is at 1550 nm, from that spectrum alone. The index leaves out the defects' absorption, below the Tauc gap or under 0.25 eV in r²SCAN. From that cut up to the foot of the range of Tauc's fit, or to 0.2 eV above the cut if that is higher, ε₂ is capped by a curve of Tauc's form, (1 − cut/E)², which is scaled to meet the spectrum there, so that ε₂ falls to zero with no step. That shape is a choice. The index's standard error holds the cut and the cap still. A nearly gapless cell's index can be a fifth from the others'. The gap between a cell's HSE06 levels is left out where its gap at Γ in r²SCAN+rVV10 is under 0.25 eV, as such a cell may have a lower state with spin. In plain r²SCAN the mean gap of the cells whose HSE06 gaps are given is 0.74 eV at Γ, but 0.52 eV on the spectrum's mesh, so a gap at Γ can overstate a cell's band gap.", "check_against_measurements": "None of these values has been checked against measurements.", "density_g_per_cm3": {"mean": 5.671, "standard_error": 0.054, "cells": 4}, "youngs_modulus_gpa": null, "refractive_index": {"mean": 4.159, "standard_error": 0.161, "cells": 4}, "static_dielectric_constant": {"mean": 31.465, "standard_error": 4.269, "cells": 3}, "tauc_gap_ev": {"mean": 0.777, "standard_error": 0.078, "cells": 4}, "mean_coordination": {"mean": 2.723, "standard_error": 0.022, "cells": 4}, "mean_bond_length_angstrom": {"mean": 2.844, "standard_error": 0.005, "cells": 4}, "formation_energy_ev_per_atom": {"mean": -0.072, "standard_error": 0.002, "cells": 4}, "reuss_lower_bound_on_youngs_modulus_gpa": null, "neighbours": {"In": {"Te": {"number": 4.103, "median_distance_angstrom": 2.842}}, "Te": {"In": {"number": 0.838, "median_distance_angstrom": 2.842}, "Te": {"number": 1.604, "median_distance_angstrom": 2.845}}}, "spectrum": {"note": "Near and below the gap it includes the defect states that so fast a quench leaves. There one cell's transition can dominate, and so coarse a mesh can exaggerate it.", "photon_energy_ev": [0.3, 0.8, 1.3, 1.8, 2.3, 2.8, 3.3, 3.8], "epsilon_2": [0.0, 1.275, 7.308, 14.021, 17.768, 17.107, 14.036, 10.266]}, "each_cells_hse06_gap_between_levels_at_gamma_ev": [0.972, 0.96, null, 1.197], "hse06_shift_of_the_spectrum_ev": 0.319, "each_cells_refractive_index": [4.252, 4.52, 4.083, 3.745], "notes_on_the_results": {"why_null": "Values of youngs_modulus_gpa and reuss_lower_bound_on_youngs_modulus_gpa that aren't known to be sound are left out.", "remarks": ["Cell 3 gave no response to a field. Its gap in r²SCAN is under 0.25 eV, at Γ or on a 2×2×2 mesh, which is too narrow for a response to a field.", "HSE06's highest filled and lowest empty levels at Γ may be a defect's.", "HSE06's shift is how much further apart it puts the six levels on each side of the gap, on average, than r²SCAN does.", "Tauc's line is fitted to the cells' mean r²SCAN spectrum of independent electrons, raised by HSE06's shift, where α is 100,000 to 400,000 cm⁻¹.", "The cells that have a spectrum have a mean density of 5.671 g/cm³.", "These cells' mean spectrum absorbs at the index's wavelength (α is about 10,000 cm⁻¹, before any cap), so that figure is the real part.", "The index depends on the place and the shape of its cut. With a linear ramp from 0.2 eV below the cut to 0.2 eV above it, in place of the cap, it would be 4.160."]}, "run_times": ["melt and quench on a learned NEP in LAMMPS, and an anneal on PET-MAD-S 1.6, of which only 4 hot melts are used here, 6 runs (97 to 104 atoms): 1,021 to 1,131 s each on 4 vCPUs (AMD EPYC).", "r²SCAN+rVV10 dynamics in the DFT code, for one of a quench's four stages, 16 runs (97 to 104 atoms): 161 to 216 s each on one H100.", "r²SCAN+rVV10 relaxation, 4 runs (97 to 104 atoms): 192 to 350 s each on 8 vCPUs (Intel Xeon).", "r²SCAN optical spectrum and HSE06 levels in the DFT code, 4 runs (97 to 104 atoms): 143 to 471 s each on 16 vCPUs (AMD EPYC, Intel Xeon).", "r²SCAN+rVV10 elastic constants in the DFT code, with the ions' moves proposed by the learned potential PET-MAD-S 1.6, 4 runs (97 to 104 atoms): 187 to 363 s each on 16 vCPUs (AMD EPYC, Intel Xeon).", "r²SCAN response to a field in the DFT code, 3 runs (97 to 104 atoms): 24 to 33 s each on one H100.", "r²SCAN+rVV10 force constants in the DFT code, along moves proposed by the learned potential PET-MAD-S 1.6, 3 runs (97 to 104 atoms): 107 to 211 s each on 16 vCPUs (AMD EPYC)."]}